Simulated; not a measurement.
{"formula": "GaAm3O6", "space_group": "Cmc2_1", "property": "refractive index and optical absorption", "method": {"name": "r²SCAN by independent particles, moved to HSE06's gap, without excitons, local fields, phonons or spin–orbit coupling", "program": "dft", "known_error": "In our test on PbTe, whose gap spin–orbit coupling nearly closes, this method falsely made it a solar cell of 28% efficiency."}, "notes": ["Spin–orbit coupling, which is left out, splits a partly filled f shell, and may change the gap and this spectrum markedly.", "The onsets share the error of HSE06's gap. We have no test on such magnets, and in our tests on four magnetic dioxides of actinides HSE06 missed the measured gap by 0.3 eV on average.", "Coordinates of k are in the reciprocal axes of the conventional cell.", "The remaining notes are on the crystal's structure and ground state.", "Nearly all the compounds of Am from which the hull is built are copies of like elements' compounds, so a missing competing phase is likelier than usual.", "A partly filled 5f shell has several states in r²SCAN, and a calculation can end in one that is up to 0.1 eV per atom above the lowest, with another gap and another ranking of the magnetic orders. In our tests against measurement, r²SCAN bound trivalent americium too weakly, by about 0.8 eV for each Am atom, and tetravalent by 0.4. So it can make americium divalent where it really isn't.", "The ground state's moments on americium are the spins alone, without the orbital moments that spin–orbit coupling brings. In trivalent americium, the usual kind, the orbital moment cancels the spin, so americium may really have no moment.", "r²SCAN puts the filled 5f levels of americium too high and the empty ones too low, so the real gap may be much wider than r²SCAN's, as it was by 1.5 to 2 eV in our tests of three dioxides.", "The ground state's two gaps alone don't show whether spin–orbit coupling has inverted the bands.", "With spin–orbit coupling a gap in r²SCAN is usually too narrow, unless the bands are inverted, so it needn't be nearer the real one than the gap without.", "r²SCAN can choose the wrong magnetic order, or give one to a crystal that really has none."], "caution": "Some of these results are doubtful; see the notes after them.", "values": {"refractive_index_at_long_wavelengths": 2.21, "electronic_permittivity": 4.88, "refractive_index_at_589_nm": 2.38, "refractive_index_at_589_nm_by_polarisation": {"along a": 2.41, "along b": 2.35, "along c": 2.38}, "birefringence_at_long_wavelengths": 0.036, "birefringence_at_589_nm": 0.064, "abbe_number": 5.7, "onset_of_direct_absorption_at_1_per_μm_eV": 2.78, "onset_above_band_gap_eV": 0.11, "onset_of_direct_absorption_at_10_per_μm_eV": 2.86, "direct_absorption_at_589_nm_per_μm": 0, "efficiency_of_an_ideal_solar_cell_0.5_μm_thick_by_direct_absorption_percent": 7.0}, "structure": {"cell": {"a": 9.13, "b": 11.497, "c": 5.555}, "sites": [["Ga", "4a", 0, 0.1911, 0], ["Am", "4a", 0, 0.3938, 0.4239], ["Am", "8b", 0.1927, 0.1058, 0.4622], ["O", "4a", 0, 0.0417, 0.1289], ["O", "4a", 0, 0.2141, 0.6733], ["O", "8b", 0.1525, 0.262, 0.1724], ["O", "8b", 0.1591, 0.4848, 0.6948]], "relaxed_in": "r²SCAN", "starting_structure": "a guess, made by putting other elements into another crystal's structure, with its cell estimated from like compounds, by learned potentials and a fit to DFT's volumes"}, "ground_state": {"method": "r²SCAN", "program": "dft", "energy_above_hull_meV_per_atom": 0, "magnetic_order": "ferromagnetic"}, "notes_on_the_results": {"notes": ["Spin–orbit coupling takes much of r²SCAN's gap, so this spectrum, which lacks it, may be far from the real one.", "Every transition is moved up by 2.43 eV, which makes the least direct gap 2.78 eV, as in HSE06. The band gap in HSE06 is 2.67 eV, and without phonons nothing is absorbed between the two.", "The transition across r²SCAN's least direct gap, at the zone-boundary point k = (0, 1, 0), is forbidden or nearly so: its Kane energy 2|p|²/m is under 0.01 eV. No transition at that point up to 3.0 eV higher has a mean Kane energy of 1 eV. But absorption is strong just above that gap, so the transition across the least direct gap doesn't describe the edge.", "The polarisations' onsets lie close together: their spread, from where one reaches 1 per μm to where all do, is 0.04 eV.", "Up to 10 eV, the mean ε₂, smoothed by 0.1 eV, has peaks of 5.7 at 3.2 eV and 2.7 at 6.2 eV.", "Sunlight (AM1.5G) offers 4.3 mA/cm² above the band gap of 2.67 eV, of which a film 500 nm thick on a mirror, with no reflection at its front, absorbs 3.2 by direct transitions. With only the radiative loss of a perfect absorber with that gap, a film's efficiency would be 7.0%. That is as uncertain as the absorption near the edge.", "The shift exceeds the gap that it corrects, so the strength of the absorption near the edge is uncertain. Where that absorption is strong, the index is uncertain too, even at long wavelengths. In a magnet one shift for all transitions is crude, and those within an ion's own shell, which colour many such crystals, are missing. With Am, spin–orbit coupling could lower the edge by anything from almost nothing to about 1.2 eV, and no value from this spectrum is corrected for that. If p, d or f levels of Am form a band edge, spin–orbit coupling mixes them, which can brighten a weak or forbidden transition, though not one that parity forbids. r²SCAN misplaces the f levels of Am, so the transitions from or to them are unreliable."]}, "run_times": {"this_property": ["HSE06 single point with band energies, 2 runs (20 atoms, 36 k-points, bands at 9 k-points, spin-polarised): 12 to 16 min each on 16 vCPUs.", "PBEsol+U single point, 2 runs (20 atoms, 8 k-points, spin-polarised): 35 s each on 4 vCPUs (Intel Xeon).", "PBEsol+U search for the lowest filling of the orbitals (20 atoms, 8 k-points, spin-polarised, light settings): 2.3 min on 4 vCPUs (Intel Xeon).", "r²SCAN single point with independent-particle optics, 2 runs (20 atoms, 128 k-points, spin-polarised): 1.7 min (1 k-point for the optics, 96 empty bands) and 9.7 min (134 empty bands, k·p interpolation between the k-points) on 16 vCPUs (AMD EPYC).", "Together these used 11 vCPU-hours."]}}